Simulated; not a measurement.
{"formula": "Zn2In2S5", "space_group": "R3m", "property": "an insulator's quasiparticle gap, as photoemission measures it", "method": {"name": "G₀W₀, starting from the crystal as relaxed in r²SCAN+rVV10", "program": "dft", "settings": {"start": "r²SCAN"}, "as_run": ["G₀W₀ from r²SCAN, by the DFT code, on the structure that r²SCAN+rVV10 relaxed in the DFT code, with the screening's full dependence on frequency and without spin–orbit coupling or phonons."], "by_quantity": ["band gap, least direct gap: G₀W₀ from r²SCAN"], "in_general": "One step of many-body perturbation theory corrects a starting functional's band edges for screened exchange and correlation. Excitons, phonons and spin–orbit coupling, which usually lower absorption edges, are left out. Started from r²SCAN it averaged 0.1 eV above 24 simple solids' measured gaps, and started from HSE06 0.3, scattering by 0.2. From r²SCAN, shallow filled d levels left gaps too narrow, by 1.4 eV in CuCl and 0.5 in ZnO, probably partly because our basis is incomplete. The DFT code calculates the quasiparticle levels. Our own scripts extrapolate them in plane waves and k-points, interpolate the corrections onto the crystal's denser bands, and for heavy atoms may estimate spin–orbit coupling from its effect in r²SCAN."}, "notes": ["G₀W₀ from r²SCAN, by the DFT code, on the structure that r²SCAN+rVV10 relaxed in the DFT code, with the screening's full dependence on frequency and without spin–orbit coupling or phonons."], "values": {"band_gap_by_G₀W₀_from_r²SCAN_in_eV": 1.1, "least_direct_gap_by_G₀W₀_from_r²SCAN_in_eV": 1.1, "excess_of_the_least_direct_gap_over_the_band_gap_by_G₀W₀_from_r²SCAN_in_eV": 0}, "structure": {"cell": {"a": 3.864, "c": 45.492}, "sites": [["Zn", "3a", 0, 0, 0], ["Zn", "3a", 0, 0, 0.1691], ["In", "3a", 0, 0, 0.407], ["In", "3a", 0, 0, 0.585], ["S", "3a", 0, 0, 0.0961], ["S", "3a", 0, 0, 0.2233], ["S", "3a", 0, 0, 0.3522], ["S", "3a", 0, 0, 0.4886], ["S", "3a", 0, 0, 0.951]], "relaxed_in": "r²SCAN+rVV10", "starting_structure": "a calculated one from the Materials Project"}, "notes_on_the_results": {"notes": ["Band gap by G₀W₀: 1.10 eV, direct, at Γ.", "In r²SCAN without rVV10, G₀W₀'s two edge states lie 0.38 eV apart. With bare exact exchange in place of r²SCAN's exchange and correlation they would lie 7.0 eV apart, so screening takes back 5.9 eV. The quasiparticles' weights Z are 0.74 at the top and 0.78 at the bottom.", "Convergence: 392 k-points, with the screening and the empty bands cut off at 100 eV, give an unconverged 1.08 eV. Extrapolating the mesh, from 128 and 392 points, changes that by +0.03 eV. Extrapolating the basis, by runs with harder PAW files and cutoffs of up to 260 eV on a coarser mesh, and by a remainder that is fitted to higher cutoffs in small cells, changes it by −0.01 eV. The numerical error is about ±0.06 eV, mostly from the basis.", "Spin–orbit coupling changes r²SCAN's gap by under 0.02 eV."], "on_the_method": {"caveats": ["The numerical error is about ±0.06 eV, mostly from the basis."], "uncertainty_of_the_calculation": {"band gap": "0.06 eV"}}}, "run_times": {"this_calculation": ["G₀W₀@r²SCAN quasiparticle energies with their ground state, 5 runs (9 atoms): from 5 s (4 k-points, 485 bands, 100 eV screening cutoff) to 34 s (4 k-points, 1,923 bands, 260 eV screening cutoff) on 4 vCPUs (AMD EPYC), summing to 78 s.", "G₀W₀@r²SCAN quasiparticle energies with their ground state, 2 runs (9 atoms, 485 bands, 100 eV screening cutoff): 20 s (64 k-points) and 79 s (128 k-points) on 16 vCPUs (Intel Xeon).", "G₀W₀@r²SCAN quasiparticle energies with their ground state (9 atoms, 392 k-points, 485 bands, 100 eV screening cutoff): 2.3 min on 60 vCPUs (AMD EPYC).", "r²SCAN+rVV10 single point with band energies, 3 runs (9 atoms, 128 k-points): from 6 s (bands at 16 k-points) to 9 s (bands at 44 k-points) on 4 vCPUs (AMD EPYC), summing to 21 s.", "r²SCAN single point, 2 runs (9 atoms): 4 s (64 k-points) and 8 s (200 k-points) on 4 vCPUs (AMD EPYC).", "r²SCAN single point with band energies, 3 runs (9 atoms, 128 k-points): from 6 s (bands at 1 k-point) to 14 s (bands at 88 k-points) on 4 vCPUs (AMD EPYC), summing to 27 s.", "r²SCAN+SOC single point with band energies (9 atoms, 100 k-points, with a search for the band edges over many further k-points): 58 s on 16 vCPUs (Intel Xeon).", "Together these used 3.2 vCPU-hours."]}}